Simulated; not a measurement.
{"formula": "Sr2Mg2GeSi", "space_group": "P-6m2", "property": "electric field gradients and quadrupole couplings", "method": {"name": "r²SCAN", "program": "dft", "known_error": "In our tests on 74 crystals, 83 quadrupole couplings of various elements lay typically 10% from the measured ones, and within 25% four times in five, though small ones can be far off."}, "notes": ["The gradients are for atoms at rest. Vzz is the tensor's principal value of largest size. A coupling is the size of eQVzz/h, for the isotope's tabulated quadrupole moment Q (Stone, IAEA, INDC(NDS)-0833, 2021). A site's number counts its element's sites in the structure's order."], "caution": "The crystal's structure or ground state is in some doubt; see the notes after the results.", "values": {"sites": {"Sr": {"Vzz_1e21_V_per_m2": -0.59, "asymmetry": 0.0, "isotope": "87Sr", "quadrupole_coupling_size_MHz": 4.33, "highest_NQR_line_MHz": 0.722}, "Mg1": {"Vzz_1e21_V_per_m2": 3.69, "asymmetry": 0.0, "Vzz_axis": "along c", "isotope": "25Mg", "quadrupole_coupling_size_MHz": 17.8, "highest_NQR_line_MHz": 5.33}, "Mg2": {"Vzz_1e21_V_per_m2": 3.57, "asymmetry": 0.0, "Vzz_axis": "along c", "isotope": "25Mg", "quadrupole_coupling_size_MHz": 17.2, "highest_NQR_line_MHz": 5.15}, "Ge": {"Vzz_1e21_V_per_m2": 2.45, "asymmetry": 0.0, "isotope": "73Ge", "quadrupole_coupling_size_MHz": 11.6, "highest_NQR_line_MHz": 1.94}, "Si": {"Vzz_1e21_V_per_m2": 0.83, "asymmetry": 0.0}}}, "structure": {"cell": {"a": 4.631, "c": 8.719}, "sites": [["Sr", "2g", 0, 0, 0.2492], ["Mg", "1c", "1/3", "2/3", 0], ["Mg", "1f", "2/3", "1/3", 0.5], ["Ge", "1d", "1/3", "2/3", 0.5], ["Si", "1e", "2/3", "1/3", 0]], "relaxed_in": "r²SCAN", "starting_structure": "a calculated one from the Open Quantum Materials Database"}, "ground_state": {"method": "r²SCAN", "program": "dft", "energy_above_hull_meV_per_atom": 74, "magnetic_order": "none"}, "notes_on_the_results": {"notes": ["The remaining notes are on the crystal's structure and ground state.", "Another structure of this formula, one from OQMD in space group P4mm, lies 74 meV per atom below the crystal.", "In r²SCAN, a gap as narrow as this crystal's is often half the real one, or less."]}, "run_times": {"this_property": ["r²SCAN single point with electric field gradients (6 atoms, 320 k-points): 11 s on 4 vCPUs (Intel Xeon)."]}}